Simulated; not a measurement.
{"formula": "BaNi3V2O8(OH)2", "space_group": "R-3m", "property": "surface energy and band edges", "of": {"face": "(0 1 -1 5)", "terminations": ["2 O, with OH at 0.19 Å beneath it as cut", "Ni, with 2 O at 0.43 Å and O at 0.58 Å beneath it as cut"]}, "method": {"name": "r²SCAN+U (U = 2.4 eV on Ni and 1 eV on V) on a slab", "program": "dft"}, "notes": ["The slab's two sides differ, so its energy and stress are their means, and any pair of numbers is in the order of the terminations.", "With a U, the d or f electrons at a face may have several states, and no other was sought.", "The slab is bare and stoichiometric. A learned potential (PET-OMat) chose its cut.", "The remaining notes are on the crystal's structure and ground state.", "In our tests on oxides of divalent Mn or Ni, the gap in r²SCAN with a U was mostly too narrow, by up to 1.8 eV.", "r²SCAN+U can choose the wrong magnetic order, or give one to a crystal that really has none."], "caution": "Some of these results are doubtful; see the notes after them.", "structure": {"cell": {"a": 5.868, "c": 20.981}, "sites": [["Ba", "3a", 0, 0, 0], ["Ni", "9d", 0.5, 0, 0.5], ["V", "6c", 0, 0, 0.4153], ["O", "6c", 0, 0, 0.2123], ["O", "6c", 0, 0, 0.336], ["O", "18h", 0.1632, 0.8368, 0.5593], ["H", "6c", 0, 0, 0.2592]], "relaxed_in": "r²SCAN+U (U = 2.4 eV on Ni and 1 eV on V)", "starting_structure": "a calculated one from the Materials Project", "slab": {"atoms": 216, "thickness_A": 19.4, "surface_cell": {"a": 11.37, "b": 11.73, "gamma": 75.1}}}, "values": {"mean_surface_energy_J_per_m2": null, "ionisation_energy_eV": null, "electron_affinity_eV": null}, "ground_state": {"method": "r²SCAN+U", "program": "dft", "energy_above_hull_meV_per_atom": 0, "magnetic_order": "antiferromagnetic"}, "notes_on_the_results": {"notes": ["As cut, the slab has an electric field inside, from a polar cut or from charge that passes between its sides, and it wasn't relaxed. Another termination of this face needn't have one. Such a field tilts a slab's levels, and makes its energy depend on its thickness. So its figures are unreliable, and none is given as a value.", "The cut breaks 10.9 Ni–O (1.95 to 2.12 Å) and 3.1 Ba–O (2.84 Å) bonds per nm², besides 3.1 Ba–O (3.37 to 3.40 Å) and 3.1 O–H (1.61 Å) contacts, for the two new faces together.", "The remaining notes are on the crystal's structure and ground state.", "The crystal's relaxation began in space group C2/m with 18 atoms in the primitive cell, and ended within 0.03 Å of the higher symmetry of space group R-3m."], "on_the_method": {"known_error": "None applies, since it gives no value."}}, "run_times": {"this_property": ["The learned potential PET-OMat, first guess at the structure, which DFT may not use (36 atoms): 11 s on 4 vCPUs (Intel Xeon).", "The learned potential PET-OMat, screening and relaxations of candidate slabs, 5 runs: from 8 s (at most 96 atoms) to 23 min (at most 200 atoms, 9 faces) on 16 vCPUs, summing to 35 min.", "r²SCAN+U relaxation in a fixed cell, 6 runs (spin-polarised, cell with vacuum): from 99 s (72 atoms, 6 k-points, 6 steps) to 11 min (216 atoms, 4 k-points, 7 steps) on 16 vCPUs (AMD EPYC), summing to 32 min.", "r²SCAN+U single point, 15 runs (spin-polarised): from 27 s (36 atoms, 36 k-points) to 9.2 min (216 atoms, 4 k-points, cell with vacuum) on 16 vCPUs (AMD EPYC), summing to 52 min.", "r²SCAN+U single point (216 atoms, 25 k-points, spin-polarised, cell with vacuum): 49 min on 32 vCPUs (Intel Xeon).", "r²SCAN+U single point with band energies, 4 runs (spin-polarised): from 16 s (36 atoms, 18 k-points, bands at 1 k-point) to 21 min (216 atoms, 4 k-points, bands at 14 k-points, cell with vacuum) on 16 vCPUs (AMD EPYC), summing to 35 min.", "HSE06 single point with band energies (36 atoms, 18 k-points, bands at 3 k-points, spin-polarised): 2.6 min on 16 vCPUs (AMD EPYC).", "HSE06 single point, 3 runs (spin-polarised, cell with vacuum): from 5.3 min (72 atoms, 6 k-points) to 31 min (144 atoms, 4 k-points) on 16 vCPUs (AMD EPYC), summing to 43 min.", "Together these used 79 vCPU-hours.", "These runs were for 4 cuts of its faces together."]}}